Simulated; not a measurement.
{"formula": "ZnZrNb2O8", "space_group": "P2", "property": "point defect", "of": {"defect": "Nb on Zr's site"}, "method": {"name": "HSE06 supercell at one k-point, with the atoms held where r²SCAN left them after a search in PBEsol, and corrected for its size", "program": "VASP 6.6.1, with our DFT code for the band gap and the permittivities, and pydefect 0.10.1 for the correction"}, "notes": ["Charges from +1 to −1 were calculated, in a supercell of 96 atoms whose images lie 11.2 Å apart. There, at one mean-value k-point, away from Γ, VASP relaxed eleven defect structures with PBEsol, and then, with r²SCAN, the best at each charge that the defect held. A relaxation stops, often at its first step in the second functional, once it is predicted to gain under 4 meV more in the first or 8 meV in the second, and that gain is counted. One that runs out of steps may have up to 50 meV left. The size correction (after Kumagai and Oba) uses a static permittivity of 22 to 45 by axis.", "Where Nb has a partly filled d or f shell, its levels are less sure, since its structures and spins come from semilocal functionals, and a hybrid too can misplace such a shell.", "Each charge's spin was chosen at a k-point that splits degenerate levels, and in PBEsol unless another came close there, so a higher one may be the true one. Only the nearest neighbours are listed, so longer bonds may be left out.", "In such a compound of Nb, HSE06's gap may be too wide as well as too narrow, and the levels' depths err with it.", "The remaining notes are on the crystal's structure and ground state.", "In a wide-gap oxide of Ti, V, Nb, Ta, Mo or W, the gap in r²SCAN is typically 0 to 15% below the measured edge of absorption, by our tests."], "structure": {"cell": {"a": 4.822, "b": 5.733, "c": 5.06, "beta": 91.12}, "sites": [["Zn", "1a", 0, 0, 0], ["Zr", "1b", 0, 0.3766, 0.5], ["Nb", "1c", 0.5, 0.5244, 0], ["Nb", "1d", 0.5, 0.8899, 0.5], ["O", "2e", 0.233, 0.0843, 0.3406], ["O", "2e", 0.2424, 0.3191, 0.838], ["O", "2e", 0.2771, 0.5901, 0.3168], ["O", "2e", 0.285, 0.8039, 0.8114]], "relaxed_in": "r²SCAN", "starting_structure": "a calculated one from the Materials Project"}, "values": {"host_band_gap_eV": 4.86, "stable_charges": [1, 0, -1], "transition_levels": [{"charges": "+1/0", "above_valence_band_eV": 3.75, "below_conduction_band_eV": 1.11}, {"charges": "0/-1", "above_valence_band_eV": 4.26, "below_conduction_band_eV": 0.59}]}, "ground_state": {"method": "r²SCAN", "program": "our DFT code", "energy_above_hull_meV_per_atom": 17, "magnetic_order": "none"}, "notes_on_the_results": {"notes": ["VASP then ran HSE06 on three of the defect's structures and on the perfect cell, with the atoms held. Those are the states that were stable in r²SCAN or might become so, with any other spin that lay lowest in PBEsol but that neither of the two could hold, and the hybrid hasn't tested any other charge. The valence-band top is the perfect cell's highest level, moved by r²SCAN's step from its k-point to the true top, and the gap of 4.9 eV is HSE06's by our DFT code.", "As the Fermi level rises through the gap, the defect's charge goes from +1 to 0, then −1. (+1/0) lies 3.75 eV above the valence-band top and 1.11 eV below the conduction-band bottom. (0/−1) lies 4.26 eV above the valence-band top and 0.59 eV below the conduction-band bottom.", "Counting from the valence-band top, the study from r²SCAN's energies, in the same gap, has (+1/0) at 3.79 eV; (0/−1) at 4.11 eV.", "At a charge of +1, it has 6 O at 1.93 to 2.13 Å, where Zr had 6 O at 2.05 to 2.18 Å. At a charge of 0, with one unpaired electron and 68% of the atoms' spin on one Nb, it has 6 O at 2.00 to 2.12 Å, where Zr had 6 O at 2.05 to 2.18 Å. At a charge of −1, with two unpaired electrons and 55% of the atoms' spin on one Nb, it has 6 O at 2.03 to 2.12 Å, where Zr had 6 O at 2.05 to 2.18 Å."], "on_the_method": {"known_error": "This sort of defect wasn't checked systematically, but donors' levels deeper than 0.1 eV were 0.3 eV from measured ones on average, and anion vacancies' 0.5 eV."}}, "run_times": {"this_property": ["Our DFT code, r²SCAN single point (12 atoms, 72 k-points): 16 s on 4 vCPUs (Intel Xeon Platinum 8259CL).", "Our DFT code, HSE06 single point with band energies (12 atoms, 40 k-points, bands at 6 k-points): 50 s on 16 vCPUs (AMD EPYC).", "Our DFT code, r²SCAN single point with band energies (12 atoms, 144 k-points, bands at 4 k-points): 14 s on 4 vCPUs (AMD EPYC).", "Our DFT code, r²SCAN DFPT Γ-point phonons, permittivity and Born charges with their ground state (12 atoms, 72 k-points, further k-points of its own for the field's response): 29 s on 16 vCPUs (AMD EPYC).", "pydefect, finite-size charge corrections, 13 runs: 2 to 3 s each on 4 vCPUs (AMD EPYC), summing to 35 s.", "Its runs, timed or not, include those on the perfect crystal, and the semilocal search for the defect's structures."]}}